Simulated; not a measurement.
{"formula": "CdO", "space_group": "Fm-3m", "property": "lattice thermal conductivity", "of": {"temperature_K": 300}, "method": {"name": "the phonons' Boltzmann equation with three-phonon, four-phonon and isotope scattering but none by electrons, and wave-like tunnelling between branches, on forces from r²SCAN", "program": "The DFT code, phono3py 4.13 and FourPhonon 1.3, with our own scripts for the force constants"}, "notes": ["The conductivity is a mean over directions, for the perfect lattice as it is at 0 K, whether or not that survives to this temperature.", "The force constants were fitted to the forces in 72 randomly displaced supercells, without the long-range forces of Born charges, which need a gap.", "In r²SCAN the crystal has no gap, or one of under 0.1 eV. Heat that electrons carry, which is most of a good metal's, is left out, and so is their scattering of phonons. In our test, InAs, InSb and black phosphorus, whose calculated gaps are under 0.1 eV, came within 13% of their measured conductivities. Cu, TiC and θ-TaN came within 15% of the lattice's part in published calculations that have that scattering, but W was 4 times as high. Al was about 2 to 3.5 times as high as published even without it.", "The strongest bonds set the cubic forces' share, which says little of a loosely held atom.", "The carriers' medians are weighted by the heat that each mode carries, and that of the free path needn't be the product of the other two. These medians follow whichever modes still carry the heat, so more scattering can raise them.", "Branches are counted from the lowest at each wavevector.", "The phonons' mesh has 9,261 wavevectors, and a listed mode's share of the heat is that of all its equivalent wavevectors together. The modes nearest Γ also stand for the longer waves that the mesh misses, so their shares, and those of the lowest frequencies, depend on the mesh. The four-phonon rates are sampled at random, so the lifetime and share of a mode that is scattered mostly that way can be far off.", "Tunnelling between branches is in the conductivity, and is left out of the shares of the heat and of the medians. Tunnelling isn't calculated again for any figure in grains, with one isotope or without four-phonon scattering.", "The grains' walls are taken to scatter every phonon.", "The heat capacity and the diffusivity too are the vibrations' alone.", "The supercells' electrons are smeared by 0.2 eV, which weakens any anomaly that comes from the Fermi surface.", "Wavevectors q are in the reciprocal axes of the conventional cell.", "The remaining notes are on the crystal's structure and ground state.", "The gap of an oxide of Zn, Cd, In or tetravalent Sn in r²SCAN is often half the real one."], "caution": "Some of these results are doubtful; see the notes after them.", "values": {"conductivity_W_per_m_K": 12, "isotopically_pure_conductivity_W_per_m_K": 12, "conductivity_in_100_nm_grains_W_per_m_K": 6.2, "lattice_thermal_diffusivity_mm2_per_s": 4.2, "isochoric_heat_capacity_MJ_per_m3_K": 2.83, "heat_carriers": {"median_free_path_nm": 72, "median_speed_km_per_s": 2.4, "median_lifetime_ps": 27, "percent_of_heat_capacity_that_carries_half_the_heat": 0.57}, "frequency_below_which_heat_is_carried_cm-1": {"50%": 51, "90%": 153}, "percent_of_heat_by_frequency_cm-1": {"0 to 50": 49, "50 to 100": 26, "100 to 150": 15, "150 to 200": 4, "200 to 250": 1, "250 to 300": 3, "over 300": 3}, "percent_of_heat_by_branch": {"1": 41, "2": 22, "3": 31, "4": 3, "5": 3, "6": 1}, "modes_that_carry_the_most_heat": [{"branch": 3, "at": "q = (1/21, 1/21, 1/21)", "equivalent_wavevectors": 8, "frequency_cm-1": 30, "speed_km_per_s": 5.1, "lifetime_ps": 190, "percent_of_heat": 10.6}, {"branch": 1, "at": "q = (2/21, 0, 0)", "equivalent_wavevectors": 6, "frequency_cm-1": 17, "speed_km_per_s": 2.4, "lifetime_ps": 700, "percent_of_heat": 6.2}, {"branch": 2, "at": "q = (2/21, 0, 0)", "equivalent_wavevectors": 6, "frequency_cm-1": 17, "speed_km_per_s": 2.4, "lifetime_ps": 700, "percent_of_heat": 6.2}, {"branch": 1, "at": "q = (2/21, 2/21, 0)", "equivalent_wavevectors": 12, "frequency_cm-1": 24, "speed_km_per_s": 2.5, "lifetime_ps": 390, "percent_of_heat": 5.9}, {"branch": 1, "at": "q = (4/21, 2/21, 0)", "equivalent_wavevectors": 24, "frequency_cm-1": 37, "speed_km_per_s": 2.4, "lifetime_ps": 230, "percent_of_heat": 5.5}, {"branch": 3, "at": "q = (2/21, 2/21, 0)", "equivalent_wavevectors": 12, "frequency_cm-1": 49, "speed_km_per_s": 4.9, "lifetime_ps": 31, "percent_of_heat": 1.8}, {"branch": 1, "at": "q = (4/21, 0, 0)", "equivalent_wavevectors": 6, "frequency_cm-1": 33, "speed_km_per_s": 2.3, "lifetime_ps": 300, "percent_of_heat": 1.7}, {"branch": 2, "at": "q = (4/21, 0, 0)", "equivalent_wavevectors": 6, "frequency_cm-1": 33, "speed_km_per_s": 2.3, "lifetime_ps": 300, "percent_of_heat": 1.7}], "heat_capacity_weighted_anharmonic_linewidth_percent_of_frequency": 5.6, "cubic_forces_at_classical_thermal_displacements_percent_of_harmonic": 22, "four_phonon_percent_of_heat_carrying_phonons_scattering": 21, "tunnelling_percent_of_conductivity": 2}, "structure": {"cell": {"a": 4.706}, "sites": [["Cd", "4a", 0, 0, 0], ["O", "4b", 0.5, 0.5, 0.5]], "relaxed_in": "r²SCAN", "starting_structure": "a measured one from the Crystallography Open Database"}, "ground_state": {"method": "r²SCAN", "program": "dft", "energy_above_hull_meV_per_atom": 0, "magnetic_order": "none"}, "notes_on_the_results": {"notes": ["The conductivity would be 33% higher without four-phonon scattering, and 1% lower in the relaxation-time approximation.", "Our own correction for the longest sound waves, which phono3py's mesh samples poorly, gives 11% of the conductivity.", "At 300 K its phonons are strongly damped. Heat then also shifts their frequencies, which is left out, and can change the value by a third or more.", "A separate calculation of its harmonic spectrum, by frozen waves, found no imaginary mode at its own wavevectors.", "The remaining notes are on the crystal's structure and ground state.", "Learned potentials relaxed some other structures of this formula and put them higher, and DFT didn't calculate them, so one may still be lower."], "on_the_method": {"known_error": "In our test of r²SCAN near 300 K on 7 crystals with such strongly damped phonons, it was typically a factor of 1.4 from the measured value, and mostly too low. None of those was a metal or a magnet, or held hydrogen."}}, "run_times": {"this_property": ["Drawing of randomly displaced supercells: 1 s on 4 vCPUs (AMD EPYC).", "r²SCAN single point, 72 runs: from 6 s (18 atoms, 90 k-points) to 62 s (30 atoms, 120 k-points) on 16 vCPUs, summing to 24 min.", "r²SCAN single point, 4 runs (18 atoms, 72 k-points): 35 to 52 s each on 4 vCPUs (AMD EPYC), summing to 3.0 min.", "phono3py and FourPhonon, phonon Boltzmann transport with three-phonon scattering and randomly sampled four-phonon processes, after a fit of force constants to given forces (2 atoms, 9,261 three-phonon q-points): 75 s on 16 vCPUs (AMD EPYC).", "Together these used 6.9 vCPU-hours."]}}